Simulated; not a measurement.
{"material": "amorphous SiO₂/largely crystalline HfO₂ with an oxide layer of 50% La and 50% Nb, at 10.9×10¹⁴ cations/cm²", "family": "thinner and thicker dipole layers between amorphous silica and largely crystalline hafnia", "design": {"dopant": "La", "codopant": "Nb", "share": 50, "cations": 12}, "added_cations_1e14_per_cm2": {"La": 5.44, "Nb": 5.44}, "method": "Learned potentials made this structure. NEP89 quenched the two films, and PET-MAD relaxed them, and then, with every mass set to 25 u, melted the middle of the stack at 5000 K, held it at 3200 K for 4.5 ps, cooled it to 1400 K in 9 ps and then to 100 K, and relaxed it. r²SCAN at 500 eV (PAW, Γ point, dipole correction) then relaxed it for up to 12 steps, towards 0.12 eV/Å. Atoms tagged 0 stayed where the potentials put them, and those tagged 2 moved as one body. The undoped stacks' and crystalline oxides' values were calculated beforehand in the DFT code, with the same PAW files. A threshold shift is the vacuum step of a blank, which is the same stack with a layer of HfO₂, less this stack's. The blank's layer has as many cations as this one. What HSE06 adds to the blank is taken from a blank with eight. No cell was tested for whether bonds still join the silica to the hafnia.", "check_against_measurements": "At this dose the method failed its check. With La, Al and Y, mean shifts from the blank were 0.37 V off, where predicting no shift gives 0.29, though the three came out in the measured order. From the stack with no layer, which wasn't the check's zero, they were 0.20 V off. The measured values were interpolated or scaled from other doses, and the other elements and quantities are unchecked at this one. Measured with La alone, in other stacks: −55 mV for each 10¹⁴/cm² (Suarez-Segovia et al., IEEE Electron Device Letters), and −0.35 V from a cap of unknown dose (Sato et al., VLSI Symposium 2008). No measured shift was compared for Nb.", "limits": "There is no silicon channel, gate metal or fixed charge, and the layer was put at the interface by hand. The potentials have no explicit long-range electrostatics. PET-MAD's energies favour large dipoles more than r²SCAN's do, so it probably exaggerates differences between layers. The slab's free faces can set its gap. The melt's height is fixed by an assumed volume for each oxide, which the added thickness mostly repeats.", "note": "This is one small glass. Its step scatters from glass to glass by 0.6 to 1.2 V, depending on the layer, so only the mean of many is a prediction. A state's shares are as the DFT code divides it among the atoms, and another division would give other shares.", "zero_of_the_shifts": "The blank only adds HfO₂ to HfO₂, which should shift nothing, yet its vacuum step lies 0.41 ± 0.05 V from that of the stack with no layer, for an unknown cause. So the zero of these shifts is unsure by about that much, and those from the blank were mostly more negative than the measured ones.", "threshold_shift_of_all_cells_V": {"mean": -0.447, "standard_error": 0.075, "cells": 128, "mean_from_the_stack_with_no_layer": -0.037}, "r2SCAN": {"vacuum_step_hafnia_less_silica_eV": -2.359, "slab_gap_eV": 2.193, "highest_filled_state_shares": {"O": 0.94, "Si": 0.04, "Hf": 0.0, "Nb": 0.0, "La": 0.03}, "lowest_empty_state_shares": {"O": 0.33, "Si": 0.0, "Hf": 0.06, "Nb": 0.6, "La": 0.0}, "threshold_shift_V": 1.108, "largest_force_left_eV_per_angstrom": 0.116, "dopants": {"La": {"effective_coordination_number": 5.38, "oxygen_bond_angstrom": 2.425, "share_of_its_oxygens_on_Si": 0.57, "share_of_its_oxygens_on_Hf": 0.32}, "Nb": {"effective_coordination_number": 4.56, "oxygen_bond_angstrom": 1.91, "share_of_its_oxygens_on_Si": 0.27, "share_of_its_oxygens_on_Hf": 0.54}}, "Si_O_Si_bridges": 39, "oxygens_on_one_Si": 18, "O_O_bonds": 0}, "structure_from_the_learned_potentials": {"cell_angstrom": [10.5, 10.5, 31.0], "elements": "O O O O Si O O Si Si Si O O Si O O O O Si Si O O O O O Si Si O Si O O O O O Si Si Si O Si Si Si Si O O O O O O Si O O O O O O O O O O Si Si Si O O Si O O Si O O O Si O O O Hf O O Hf O O O Hf O O Hf O Hf Hf O O O O Hf Hf Hf O O O Hf Hf O O O O O O O Hf Hf Hf Hf O O Hf Hf O O O O Hf O O Hf Hf O Hf O Hf O O O Hf O O O O O O Hf O O O O O Nb O O O O O La O O O Nb O O O O O O Nb O O O O O O O La O Nb O Nb La Nb La O La La", "tags": "010010111110011101101110100110101000000001110010011010100001000001101110212112121222212221121112211222222211111112221111121121121212121222221211111111111111111111111111111111111111", "positions_angstrom": [[6.782, 2.084, 7.345], [7.943, 8.738, 10.526], [2.41, 1.189, 8.142], [6.141, 0.869, 5.106], [0.512, 1.425, 14.287], [6.708, 7.78, 6.374], [5.478, 7.804, 11.383], [0.025, 1.501, 11.222], [1.094, 7.016, 11.151], [7.093, 7.688, 11.458], [4.488, 5.527, 12.12], [4.824, 8.987, 5.226], [7.979, 6.825, 6.792], [5.883, 3.394, 11.108], [4.785, 6.188, 9.577], [0.827, 7.794, 12.558], [10.348, 5.186, 8.027], [2.546, 0.423, 9.598], [8.842, 7.572, 9.714], [9.706, 1.882, 7.748], [1.451, 1.384, 10.411], [6.134, 3.953, 13.529], [10.417, 7.662, 10.125], [5.014, 4.557, 7.542], [6.444, 1.816, 11.24], [10.426, 5.354, 6.412], [1.465, 5.712, 5.96], [1.912, 6.8, 16.424], [2.092, 9.41, 9.186], [2.702, 5.34, 8.238], [10.209, 3.063, 11.27], [10.083, 3.88, 5.855], [10.189, 6.018, 14.275], [9.359, 0.531, 8.582], [7.016, 2.098, 5.732], [4.957, 0.007, 5.834], [5.346, 5.989, 5.284], [6.513, 0.741, 8.202], [1.21, 9.049, 7.866], [5.143, 7.518, 5.894], [9.977, 2.309, 6.201], [7.941, 6.418, 10.66], [0.534, 0.951, 12.706], [2.741, 7.232, 10.93], [9.336, 6.486, 5.916], [7.905, 10.429, 8.221], [3.763, 0.343, 10.579], [2.366, 6.455, 7.111], [0.948, 1.643, 5.866], [5.726, 0.993, 12.437], [6.31, 1.177, 9.747], [7.331, 5.355, 6.981], [7.379, 9.952, 14.801], [8.602, 1.874, 5.392], [3.54, 3.757, 9.788], [1.222, 7.476, 7.656], [6.362, 3.542, 5.332], [3.753, 7.246, 6.757], [2.174, 0.802, 6.546], [4.289, 6.705, 11.036], [5.979, 4.816, 6.262], [10.334, 9.829, 8.141], [5.356, 10.391, 7.431], [4.13, 4.898, 8.859], [1.809, 9.721, 6.518], [1.673, 0.644, 15.168], [4.959, 3.977, 12.392], [3.577, 0.885, 5.726], [9.52, 0.734, 10.189], [3.961, 9.254, 16.729], [0.4, 7.467, 14.065], [8.545, 7.534, 8.112], [7.59, 5.617, 24.068], [9.192, 5.947, 18.424], [2.338, 6.736, 24.365], [9.541, 9.331, 19.11], [4.396, 4.292, 19.677], [9.34, 1.484, 24.366], [2.091, 9.267, 21.183], [7.588, 8.143, 23.876], [5.13, 1.002, 17.983], [4.088, 4.152, 25.465], [4.08, 2.896, 23.882], [5.839, 8.109, 25.828], [2.338, 1.487, 24.366], [8.694, 8.247, 16.768], [5.84, 6.735, 24.36], [4.088, 9.402, 25.463], [2.341, 5.302, 25.894], [9.037, 1.643, 22.113], [4.203, 1.819, 20.103], [0.586, 8.142, 23.878], [7.763, 8.234, 21.805], [2.477, 0.55, 20.316], [5.858, 5.85, 20.278], [5.842, 5.301, 25.888], [0.587, 2.893, 23.884], [5.824, 1.834, 22.277], [4.147, 3.104, 21.759], [5.84, 1.485, 24.364], [9.34, 2.857, 25.836], [2.336, 8.109, 25.834], [5.839, 0.049, 25.891], [2.34, 0.051, 25.892], [4.088, 0.37, 24.072], [7.588, 2.893, 23.88], [9.29, 4.124, 22.029], [9.281, 5.474, 20.521], [7.438, 3.018, 21.727], [0.619, 3.036, 21.693], [3.873, 8.141, 21.747], [5.823, 7.313, 22.108], [7.185, 1.686, 19.895], [0.589, 9.398, 25.463], [7.59, 9.397, 25.461], [9.34, 0.048, 25.893], [7.897, 2.076, 11.931], [2.531, 1.7, 22.209], [4.046, 6.86, 20.279], [9.118, 0.483, 20.429], [9.352, 6.859, 22.242], [7.59, 0.368, 24.074], [8.134, 2.933, 18.14], [3.327, 0.64, 16.532], [9.338, 8.106, 25.831], [0.566, 8.103, 21.778], [5.818, 4.405, 21.827], [7.591, 4.151, 25.461], [6.232, 3.572, 17.56], [9.338, 5.3, 25.89], [7.663, 4.25, 19.957], [0.59, 4.15, 25.467], [2.276, 6.978, 22.283], [5.838, 2.86, 25.832], [6.24, 7.593, 15.77], [0.59, 0.366, 24.073], [0.591, 5.615, 24.074], [2.338, 2.86, 25.838], [9.341, 6.734, 24.361], [4.08, 8.145, 23.878], [0.309, 4.191, 19.999], [4.088, 5.619, 24.073], [2.373, 4.142, 21.527], [2.28, 0.429, 18.388], [7.844, 8.294, 14.821], [0.994, 7.695, 17.49], [7.246, 9.874, 20.771], [9.773, 8.56, 14.505], [5.95, 9.134, 18.528], [0.325, 6.981, 20.107], [1.168, 3.926, 9.523], [0.89, 3.023, 14.483], [3.321, 2.801, 17.197], [3.394, 6.69, 17.085], [9.745, 7.657, 18.213], [9.481, 1.553, 18.75], [5.764, 6.438, 18.345], [3.691, 3.062, 12.72], [7.741, 1.527, 16.822], [7.49, 7.594, 13.043], [7.659, 6.896, 20.343], [5.789, 0.116, 19.635], [0.611, 1.262, 20.662], [9.531, 9.401, 21.786], [8.752, 3.883, 14.386], [4.446, 9.875, 20.745], [0.76, 5.47, 11.166], [4.56, 1.093, 15.059], [9.549, 1.181, 14.846], [6.794, 1.908, 14.556], [9.563, 3.706, 16.931], [10.286, 4.306, 15.331], [1.744, 7.549, 14.999], [4.715, 2.891, 18.324], [3.478, 0.906, 12.803], [5.102, 7.801, 17.23], [8.365, 4.289, 12.142], [1.231, 5.339, 16.409], [9.59, 0.201, 16.853], [2.222, 5.455, 19.518]]}, "structure_after_r2SCAN": {"cell_angstrom": [10.5, 10.5, 31.0], "elements": "O O O O Si O O Si Si Si O O Si O O O O Si Si O O O O O Si Si O Si O O O O O Si Si Si O Si Si Si Si O O O O O O Si O O O O O O O O O O Si Si Si O O Si O O Si O O O Si O O O Hf O O Hf O O O Hf O O Hf O Hf Hf O O O O Hf Hf Hf O O O Hf Hf O O O O O O O Hf Hf Hf Hf O O Hf Hf O O O O Hf O O Hf Hf O Hf O Hf O O O Hf O O O O O O Hf O O O O O Nb O O O O O La O O O Nb O O O O O O Nb O O O O O O O La O Nb O Nb La Nb La O La La", "tags": "010010111110011101101110100110101000000001110010011010100001000001101110212112121222212221121112211222222211111112221111121121121212121222221211111111111111111111111111111111111111", "positions_angstrom": [[6.782, 2.084, 7.345], [7.958, 8.729, 10.533], [2.41, 1.189, 8.142], [6.141, 0.869, 5.106], [0.245, 1.235, 14.239], [6.708, 7.78, 6.374], [5.437, 7.886, 11.262], [-0.025, 1.476, 11.195], [1.061, 6.99, 11.123], [7.037, 7.661, 11.363], [4.494, 5.619, 12.095], [4.824, 8.987, 5.226], [7.979, 6.825, 6.792], [5.84, 3.458, 11.077], [4.747, 6.213, 9.554], [0.672, 7.695, 12.539], [10.348, 5.186, 8.027], [2.534, 0.412, 9.579], [8.835, 7.562, 9.699], [9.706, 1.882, 7.748], [1.428, 1.34, 10.429], [6.068, 3.984, 13.5], [10.404, 7.639, 10.096], [5.014, 4.557, 7.542], [6.352, 1.865, 11.198], [10.426, 5.354, 6.412], [1.465, 5.712, 5.96], [1.589, 6.637, 16.395], [2.091, 9.399, 9.187], [2.702, 5.34, 8.238], [10.168, 3.035, 11.261], [10.083, 3.88, 5.855], [10.014, 5.788, 14.144], [9.359, 0.531, 8.582], [7.016, 2.098, 5.732], [4.957, 0.007, 5.834], [5.346, 5.989, 5.284], [6.513, 0.741, 8.202], [1.21, 9.049, 7.866], [5.143, 7.518, 5.894], [9.977, 2.309, 6.201], [7.884, 6.399, 10.563], [0.404, 0.843, 12.658], [2.698, 7.289, 10.946], [9.336, 6.486, 5.916], [7.905, 10.429, 8.221], [3.768, 0.37, 10.533], [2.366, 6.455, 7.111], [0.948, 1.643, 5.866], [5.575, 1.073, 12.378], [6.272, 1.201, 9.729], [7.331, 5.355, 6.981], [7.118, 9.762, 14.705], [8.602, 1.874, 5.392], [3.537, 3.753, 9.779], [1.222, 7.476, 7.656], [6.362, 3.542, 5.332], [3.753, 7.246, 6.757], [2.174, 0.802, 6.546], [4.25, 6.77, 10.994], [5.979, 4.816, 6.262], [10.334, 9.829, 8.141], [5.356, 10.391, 7.431], [4.13, 4.898, 8.859], [1.809, 9.721, 6.518], [1.285, 0.388, 15.181], [4.905, 4.054, 12.363], [3.577, 0.885, 5.726], [9.472, 0.716, 10.183], [3.641, 8.997, 16.517], [0.158, 7.283, 13.996], [8.545, 7.534, 8.112], [7.068, 5.33, 23.9], [8.733, 5.702, 18.259], [1.816, 6.449, 24.197], [9.13, 9.06, 19.012], [3.95, 4.018, 19.494], [8.818, 1.197, 24.198], [1.58, 8.949, 20.959], [7.065, 7.856, 23.708], [4.732, 0.743, 17.84], [3.566, 3.865, 25.297], [3.558, 2.609, 23.714], [5.316, 7.822, 25.66], [1.815, 1.2, 24.198], [8.37, 8.031, 16.656], [5.318, 6.448, 24.192], [3.565, 9.114, 25.295], [1.818, 5.015, 25.727], [8.557, 1.361, 21.964], [3.746, 1.533, 19.936], [0.063, 7.855, 23.711], [7.259, 7.951, 21.648], [2.002, 0.253, 20.15], [5.352, 5.583, 20.122], [5.319, 5.013, 25.721], [0.064, 2.606, 23.716], [5.32, 1.523, 22.107], [3.65, 2.811, 21.593], [5.317, 1.198, 24.197], [8.817, 2.57, 25.669], [1.814, 7.822, 25.666], [5.316, -0.238, 25.724], [1.817, -0.236, 25.725], [3.566, 0.083, 23.905], [7.066, 2.606, 23.713], [8.786, 3.845, 21.879], [8.787, 5.19, 20.368], [6.939, 2.736, 21.559], [0.11, 2.728, 21.515], [3.35, 7.834, 21.559], [5.303, 7.028, 21.935], [6.707, 1.416, 19.76], [0.066, 9.111, 25.296], [7.067, 9.11, 25.294], [8.817, -0.24, 25.725], [7.795, 2.078, 11.922], [2.037, 1.41, 22.049], [3.515, 6.546, 20.107], [8.634, 0.184, 20.287], [8.852, 6.573, 22.087], [7.067, 0.081, 23.907], [7.781, 2.712, 17.977], [3.01, 0.382, 16.378], [8.815, 7.819, 25.663], [0.067, 7.814, 21.612], [5.317, 4.102, 21.675], [7.068, 3.864, 25.294], [5.856, 3.315, 17.377], [8.815, 5.013, 25.723], [7.178, 3.975, 19.803], [0.067, 3.862, 25.3], [1.758, 6.698, 22.136], [5.315, 2.573, 25.665], [5.944, 7.371, 15.648], [0.067, 0.079, 23.906], [0.068, 5.328, 23.907], [1.815, 2.573, 25.67], [8.818, 6.447, 24.194], [3.558, 7.858, 23.711], [-0.22, 3.87, 19.829], [3.565, 5.332, 23.906], [1.876, 3.819, 21.301], [1.879, 0.164, 18.235], [7.556, 8.094, 14.738], [0.653, 7.526, 17.441], [6.754, 9.604, 20.645], [9.512, 8.34, 14.46], [5.486, 8.891, 18.436], [-0.15, 6.664, 19.961], [1.165, 3.899, 9.493], [0.675, 2.812, 14.486], [2.92, 2.592, 17.063], [3.066, 6.476, 17.034], [9.372, 7.394, 18.11], [9.026, 1.28, 18.643], [5.394, 6.198, 18.218], [3.608, 3.187, 12.689], [7.43, 1.323, 16.658], [7.35, 7.397, 12.944], [7.172, 6.606, 20.213], [5.296, -0.119, 19.537], [0.13, 0.949, 20.522], [9.027, 9.109, 21.656], [8.55, 3.689, 14.339], [3.942, 9.59, 20.622], [0.783, 5.437, 11.116], [4.206, 0.95, 14.952], [9.247, 1.0, 14.7], [6.666, 1.823, 14.406], [9.29, 3.445, 16.859], [10.052, 4.104, 15.29], [1.479, 7.35, 14.961], [4.336, 2.64, 18.146], [3.294, 1.022, 12.692], [4.767, 7.567, 17.084], [8.29, 4.297, 12.09], [0.902, 5.169, 16.478], [9.292, -0.032, 16.708], [1.729, 5.079, 19.236]]}, "run_times": ["melt and quench of 2 cells with the learned potential PET-MAD, 64 runs (180 atoms): 2,250 to 5,180 s each on 4 vCPUs (AMD EPYC, Intel Xeon).", "r²SCAN relaxation, 128 runs (180 atoms): 137 to 967 s each on 16 vCPUs (AMD EPYC, Intel Xeon).", "HSE06 single point, 4 runs (180 atoms): 591 to 1,078 s each on 16 vCPUs (AMD EPYC, Intel Xeon)."]}